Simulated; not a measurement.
{"series": "Wet etching of Si(OH)₂–NH in the ring Si(OH)₂NH(SiH₂NH)₂, with 3 further water molecules", "what_changes": "the etchant", "about": "These values are gathered from the members' own records, and the series may have further members that aren't given here. A pair of members is compared in the methods that have both. The methods disagree on it if two put it in opposite orders, each by more than any stated margin, and it's otherwise too close to tell if one is within that margin. Signs are counted likewise. A percentage is null where the mean size is within the margin. Agreement between methods doesn't show that they're right.", "quantities": [{"quantity": "the free-energy barrier at 25 °C, in kJ/mol, as the largest rise from the separate reactants, their complex or an intermediate", "methods_and_checks": ["Each cluster is a free molecule, whose name gives the bond that breaks after a dash, or as atoms 1 and 2 of its SMILES, and one step's rate isn't a film's etch rate. The functionals' values are def2-TZVPD single points by PySCF 2.15.1, in SMD water unless another continuum is named, on B3LYP-D4's structures, which a learned potential proposed, and with B3LYP-D4's vibrations. Any CCSD(T) is Psi4 1.11's DLPNO, with MP2's correction to the basis limit and ωB97M-V's solvation. The separate reactants are the cluster alone, and the etchant with its waters, each at 1 mol/L but for water, which is pure. Every method's barrier is along the path whose top is the lowest found by ωB97M-V, though it may start from a minimum beside that path, and every method's highest free energy is on that same path, which needn't be the lowest by the other methods. These calculations missed their check against measurements. ωB97M-V's barriers are 13 kJ/mol (17%) off on average for molecules in water, and order 49 of 53 clearly different pairs rightly, but its differences are about as far off as the measured ones are large. Against films' etch rates it's 27 kJ/mol (30%) off for Si, Ge and their compounds, and 44 (54%) too low for metals' oxides. It orders only 24 of 35 clear pairs of films rightly, and wrongly makes nitride faster than silica in dilute HF, and Ge slower than Si in H₂O₂.", {"for": ["OH⁻", "H₃O⁺ (hydrolysis)", "water, helped by H₃PO₄"], "about": "Water's own path also runs in such a bath, so a barrier above water's doesn't mean that this etchant slows the step."}, {"for": ["HF with H₃O⁺"], "about": "The etchant's parts start together, and the cost of bringing them together from a dilute bath is left out."}], "members": [{"member": "water", "note": "Direct.", "ωB97M-V": 93.6, "PBE0-D3(BJ)": 93.2, "r²SCAN-D4": 84.3, "LC-ωPBE-D3(BJ)": 94.7, "ωB97M-V in C-PCM": 101.7}, {"member": "OH⁻", "note": "Associative.", "ωB97M-V": 53.6, "PBE0-D3(BJ)": 53.9, "r²SCAN-D4": 49.4, "LC-ωPBE-D3(BJ)": 56.2, "ωB97M-V in C-PCM": 50.0}, {"member": "H₃O⁺ (hydrolysis)", "note": "Associative.", "ωB97M-V": 44.9, "PBE0-D3(BJ)": 40.9, "r²SCAN-D4": 37.0, "LC-ωPBE-D3(BJ)": 44.5, "ωB97M-V in C-PCM": 44.4}, {"member": "HF", "note": "Associative.", "ωB97M-V": 39.3, "PBE0-D3(BJ)": 44.6, "r²SCAN-D4": 36.0, "LC-ωPBE-D3(BJ)": 41.4, "ωB97M-V in C-PCM": 44.8}, {"member": "F⁻", "note": "Associative.", "ωB97M-V": 68.6, "PBE0-D3(BJ)": 64.0, "r²SCAN-D4": 52.7, "LC-ωPBE-D3(BJ)": 72.5, "ωB97M-V in C-PCM": 63.7}, {"member": "HF₂⁻", "note": "Associative.", "ωB97M-V": 67.3, "PBE0-D3(BJ)": 71.0, "r²SCAN-D4": 57.7, "LC-ωPBE-D3(BJ)": 73.3, "ωB97M-V in C-PCM": 71.3}, {"member": "HF with H₃O⁺", "note": "Associative. Its zero leaves out the coming together of HF and H₃O⁺ from a dilute bath, whose free energy is +21 kJ/mol by ωB97M-V at 1 mol/L, from three waters round each.", "ωB97M-V": 21.1, "PBE0-D3(BJ)": 25.2, "r²SCAN-D4": 22.7, "LC-ωPBE-D3(BJ)": 23.3, "ωB97M-V in C-PCM": 15.6}, {"member": "H₃PO₄", "note": "Associative.", "ωB97M-V": 30.3, "PBE0-D3(BJ)": 27.3, "r²SCAN-D4": 25.2, "LC-ωPBE-D3(BJ)": 28.1, "ωB97M-V in C-PCM": 31.9}, {"member": "water, helped by H₃PO₄", "note": "Associative.", "ωB97M-V": 40.1, "PBE0-D3(BJ)": 41.7, "r²SCAN-D4": 37.9, "LC-ωPBE-D3(BJ)": 38.1, "ωB97M-V in C-PCM": 49.5}], "agreement": {"margin": 4.0, "all methods": {"on_each_member's_sign": {"agree": 9, "disagree": 0}, "on_each_pair's_order": {"agree": 29, "disagree": 1, "too_close_to_tell": 6}}, "PBE0-D3(BJ) against ωB97M-V": {"on_each_member's_sign": {"agree": 9, "disagree": 0}, "on_each_pair's_order": {"agree": 31, "disagree": 0, "too_close_to_tell": 5}, "mean_difference": 0.333, "mean_absolute_difference_as_percent_of_the_mean_size": 5.9, "mean_absolute_difference_in_changes_between_members_as_percent_of_their_mean_size": 16.7}, "r²SCAN-D4 against ωB97M-V": {"on_each_member's_sign": {"agree": 9, "disagree": 0}, "on_each_pair's_order": {"agree": 30, "disagree": 0, "too_close_to_tell": 6}, "mean_difference": -6.21, "mean_absolute_difference_as_percent_of_the_mean_size": 12.9, "mean_absolute_difference_in_changes_between_members_as_percent_of_their_mean_size": 22.7}, "LC-ωPBE-D3(BJ) against ωB97M-V": {"on_each_member's_sign": {"agree": 9, "disagree": 0}, "on_each_pair's_order": {"agree": 33, "disagree": 0, "too_close_to_tell": 3}, "mean_difference": 1.48, "mean_absolute_difference_as_percent_of_the_mean_size": 4.9, "mean_absolute_difference_in_changes_between_members_as_percent_of_their_mean_size": 12.1}, "ωB97M-V in C-PCM against ωB97M-V": {"on_each_member's_sign": {"agree": 9, "disagree": 0}, "on_each_pair's_order": {"agree": 31, "disagree": 1, "too_close_to_tell": 4}, "mean_difference": 1.57, "mean_absolute_difference_as_percent_of_the_mean_size": 9.4, "mean_absolute_difference_in_changes_between_members_as_percent_of_their_mean_size": 25.6}}}, {"quantity": "the path's highest free energy above the separate reactants at 25 °C, in kJ/mol", "methods_and_checks": ["Each cluster is a free molecule, whose name gives the bond that breaks after a dash, or as atoms 1 and 2 of its SMILES, and one step's rate isn't a film's etch rate. The functionals' values are def2-TZVPD single points by PySCF 2.15.1, in SMD water unless another continuum is named, on B3LYP-D4's structures, which a learned potential proposed, and with B3LYP-D4's vibrations. Any CCSD(T) is Psi4 1.11's DLPNO, with MP2's correction to the basis limit and ωB97M-V's solvation. The separate reactants are the cluster alone, and the etchant with its waters, each at 1 mol/L but for water, which is pure. Every method's barrier is along the path whose top is the lowest found by ωB97M-V, though it may start from a minimum beside that path, and every method's highest free energy is on that same path, which needn't be the lowest by the other methods. These calculations missed their check against measurements. ωB97M-V's barriers are 13 kJ/mol (17%) off on average for molecules in water, and order 49 of 53 clearly different pairs rightly, but its differences are about as far off as the measured ones are large. Against films' etch rates it's 27 kJ/mol (30%) off for Si, Ge and their compounds, and 44 (54%) too low for metals' oxides. It orders only 24 of 35 clear pairs of films rightly, and wrongly makes nitride faster than silica in dilute HF, and Ge slower than Si in H₂O₂.", {"for": ["OH⁻", "H₃O⁺ (hydrolysis)", "water, helped by H₃PO₄"], "about": "Water's own path also runs in such a bath, so a barrier above water's doesn't mean that this etchant slows the step."}, {"for": ["HF with H₃O⁺"], "about": "The etchant's parts start together, and the cost of bringing them together from a dilute bath is left out."}], "members": [{"member": "water", "ωB97M-V": 93.6, "PBE0-D3(BJ)": 93.2, "r²SCAN-D4": 84.3, "LC-ωPBE-D3(BJ)": 94.7, "ωB97M-V in C-PCM": 101.7}, {"member": "OH⁻", "ωB97M-V": 53.6, "PBE0-D3(BJ)": 51.8, "r²SCAN-D4": 44.2, "LC-ωPBE-D3(BJ)": 56.2, "ωB97M-V in C-PCM": 50.0}, {"member": "H₃O⁺ (hydrolysis)", "ωB97M-V": 44.9, "PBE0-D3(BJ)": 40.9, "r²SCAN-D4": 37.0, "LC-ωPBE-D3(BJ)": 44.5, "ωB97M-V in C-PCM": 44.4}, {"member": "HF", "ωB97M-V": 39.3, "PBE0-D3(BJ)": 44.6, "r²SCAN-D4": 36.0, "LC-ωPBE-D3(BJ)": 41.4, "ωB97M-V in C-PCM": 44.8}, {"member": "F⁻", "ωB97M-V": 68.6, "PBE0-D3(BJ)": 64.0, "r²SCAN-D4": 52.7, "LC-ωPBE-D3(BJ)": 72.5, "ωB97M-V in C-PCM": 63.7}, {"member": "HF₂⁻", "ωB97M-V": 67.3, "PBE0-D3(BJ)": 71.0, "r²SCAN-D4": 57.7, "LC-ωPBE-D3(BJ)": 73.3, "ωB97M-V in C-PCM": 71.3}, {"member": "HF with H₃O⁺", "ωB97M-V": 21.1, "PBE0-D3(BJ)": 25.2, "r²SCAN-D4": 22.7, "LC-ωPBE-D3(BJ)": 23.3, "ωB97M-V in C-PCM": 13.9}, {"member": "H₃PO₄", "ωB97M-V": 30.3, "PBE0-D3(BJ)": 27.3, "r²SCAN-D4": 25.2, "LC-ωPBE-D3(BJ)": 28.1, "ωB97M-V in C-PCM": 31.9}, {"member": "water, helped by H₃PO₄", "ωB97M-V": 40.1, "PBE0-D3(BJ)": 41.7, "r²SCAN-D4": 37.9, "LC-ωPBE-D3(BJ)": 38.1, "ωB97M-V in C-PCM": 49.5}], "agreement": {"margin": 4.0, "all methods": {"on_each_member's_sign": {"agree": 9, "disagree": 0}, "on_each_pair's_order": {"agree": 30, "disagree": 1, "too_close_to_tell": 5}}, "PBE0-D3(BJ) against ωB97M-V": {"on_each_member's_sign": {"agree": 9, "disagree": 0}, "on_each_pair's_order": {"agree": 31, "disagree": 0, "too_close_to_tell": 5}, "mean_difference": 0.1, "mean_absolute_difference_as_percent_of_the_mean_size": 6.2, "mean_absolute_difference_in_changes_between_members_as_percent_of_their_mean_size": 17.0}, "r²SCAN-D4 against ωB97M-V": {"on_each_member's_sign": {"agree": 9, "disagree": 0}, "on_each_pair's_order": {"agree": 31, "disagree": 0, "too_close_to_tell": 5}, "mean_difference": -6.79, "mean_absolute_difference_as_percent_of_the_mean_size": 14.0, "mean_absolute_difference_in_changes_between_members_as_percent_of_their_mean_size": 22.9}, "LC-ωPBE-D3(BJ) against ωB97M-V": {"on_each_member's_sign": {"agree": 9, "disagree": 0}, "on_each_pair's_order": {"agree": 33, "disagree": 0, "too_close_to_tell": 3}, "mean_difference": 1.48, "mean_absolute_difference_as_percent_of_the_mean_size": 4.9, "mean_absolute_difference_in_changes_between_members_as_percent_of_their_mean_size": 12.1}, "ωB97M-V in C-PCM against ωB97M-V": {"on_each_member's_sign": {"agree": 9, "disagree": 0}, "on_each_pair's_order": {"agree": 31, "disagree": 1, "too_close_to_tell": 4}, "mean_difference": 1.38, "mean_absolute_difference_as_percent_of_the_mean_size": 9.8, "mean_absolute_difference_in_changes_between_members_as_percent_of_their_mean_size": 27.0}}}, {"quantity": "the free energy of the whole reaction with the neutral reagent, between separate molecules with no explicit water at 25 °C, in kJ/mol", "methods_and_checks": ["Each cluster is a free molecule, whose name gives the bond that breaks after a dash, or as atoms 1 and 2 of its SMILES, and one step's rate isn't a film's etch rate. The functionals' values are def2-TZVPD single points by PySCF 2.15.1, in SMD water unless another continuum is named, on B3LYP-D4's structures, which a learned potential proposed, and with B3LYP-D4's vibrations. Any CCSD(T) is Psi4 1.11's DLPNO, with MP2's correction to the basis limit and ωB97M-V's solvation. The separate reactants are the cluster alone, and the etchant with its waters, each at 1 mol/L but for water, which is pure.", "Against eight measured equilibria, ωB97M-V's net reactions are 28 kJ/mol (109%) too favourable for the four in which HF replaces a borate's OH, and 6 (47%) off on average for the rest.", {"for": ["HF"], "about": "Against the NBS tables (Wagman et al., J. Phys. Chem. Ref. Data 11, Suppl. 2, 1982), ωB97M-V in SMD hydrates a lone HF 14 kJ/mol (43%) too weakly, and a water 4 kJ/mol (16%) too strongly, which by itself makes the side with HF too high."}], "members": [{"member": "water", "ωB97M-V": -29.1, "PBE0-D3(BJ)": -30.7, "r²SCAN-D4": -36.7, "LC-ωPBE-D3(BJ)": -25.5, "CCSD(T)": -25.2, "ωB97M-V in C-PCM": -32.7}, {"member": "HF", "ωB97M-V": -70.0, "PBE0-D3(BJ)": -71.3, "r²SCAN-D4": -80.2, "LC-ωPBE-D3(BJ)": -65.5, "CCSD(T)": -67.3, "ωB97M-V in C-PCM": -71.4}, {"member": "H₃PO₄", "note": "The form of N[SiH2]N[SiH2]N[Si](O)(O)OP(=O)(O)O that is used has NH₃(Si) and O(P) in place of the named form's NH₂(Si) and OH(P), since none was found that is clearly lower by ωB97M-V.", "ωB97M-V": -59.0, "PBE0-D3(BJ)": -63.9, "r²SCAN-D4": -65.1, "LC-ωPBE-D3(BJ)": -63.8, "CCSD(T)": -55.0, "ωB97M-V in C-PCM": -54.7}], "agreement": {"margin": 4.0, "all methods": {"on_each_member's_sign": {"agree": 3, "disagree": 0}, "on_each_pair's_order": {"agree": 2, "disagree": 0, "too_close_to_tell": 1}}, "PBE0-D3(BJ) against ωB97M-V": {"on_each_member's_sign": {"agree": 3, "disagree": 0}, "on_each_pair's_order": {"agree": 3, "disagree": 0}, "mean_difference": -2.6, "mean_absolute_difference_as_percent_of_the_mean_size": 4.9, "mean_absolute_difference_in_changes_between_members_as_percent_of_their_mean_size": 8.8}, "r²SCAN-D4 against ωB97M-V": {"on_each_member's_sign": {"agree": 3, "disagree": 0}, "on_each_pair's_order": {"agree": 3, "disagree": 0}, "mean_difference": -7.97, "mean_absolute_difference_as_percent_of_the_mean_size": 15.1, "mean_absolute_difference_in_changes_between_members_as_percent_of_their_mean_size": 10.0}, "LC-ωPBE-D3(BJ) against ωB97M-V": {"on_each_member's_sign": {"agree": 3, "disagree": 0}, "on_each_pair's_order": {"agree": 2, "disagree": 0, "too_close_to_tell": 1}, "mean_difference": 1.1, "mean_absolute_difference_as_percent_of_the_mean_size": 8.2, "mean_absolute_difference_in_changes_between_members_as_percent_of_their_mean_size": 22.7}, "CCSD(T) against ωB97M-V": {"on_each_member's_sign": {"agree": 3, "disagree": 0}, "on_each_pair's_order": {"agree": 3, "disagree": 0}, "mean_difference": 3.53, "mean_absolute_difference_as_percent_of_the_mean_size": 6.7, "mean_absolute_difference_in_changes_between_members_as_percent_of_their_mean_size": 3.2}, "ωB97M-V in C-PCM against ωB97M-V": {"on_each_member's_sign": {"agree": 3, "disagree": 0}, "on_each_pair's_order": {"agree": 3, "disagree": 0}, "mean_difference": -0.233, "mean_absolute_difference_as_percent_of_the_mean_size": 5.9, "mean_absolute_difference_in_changes_between_members_as_percent_of_their_mean_size": 19.3}}}]}